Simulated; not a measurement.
{"step": "NiCp(NO)* → Ni(Cp)* + NO*", "covered_by": "CH3*, 6 in the cell, or 5.2 a nm²", "abbreviations": {"Cp": "cyclopentadienyl, C5H5"}, "face": "NiSi(111)", "about": "Part of a network of reactions for the thermal atomic layer deposition of NiSi on itself. The slab was cut from the crystal at rev-vdW-DF2's lattice (a = 5.156, b = 3.364, c = 5.600 Å), and is 8.2 Å thick, with its lowest 57% of atoms held and Ni and Si outermost. In rev-vdW-DF2 it had the lowest surface energy, by only 1 to 3%, of 39 endings of 9 low-index faces that aren't polar, each in its smallest cell, at chemical potentials midway between those of the film's equilibria with its two neighbouring solids. In rev-vdW-DF2's tests of this slab with Cl, CO and an adatom, a finer k-mesh than the energies' moved an energy of adsorption by up to 0.01 eV (0.8%), a wider cell (where the site was the same) by 0.009 eV (0.7%), and more held layers by 0.03 eV (2.3%), where the percentages are of those energies' mean size.", "method": "Plane-wave PAW DFT in our DFT code. rev-vdW-DF2 made the structures and vibrations, from starts that learned potentials proposed, and r²SCAN+rVV10, optB88-vdW and RPBE are single points on those structures. optB88-vdW is close kin to rev-vdW-DF2, so their agreement shows little. RPBE has no dispersion, so it binds large fragments too weakly, to the slab and to each other. A star marks what is adsorbed. Energies are electronic, with no zero-point energy unless they say so. PET-MAD ran with D3 dispersion. The slab is Ni42Si48, with its lowest 51 atoms held, in a cell of 1.16 nm² by 25 Å, with a dipole correction. Its k-mesh is 2×2 shifted for structures and 3×3 shifted for energies, which are extrapolated from a Gaussian smearing of 0.2 eV. Each energy had a search for lower electronic states. rev-vdW-DF2's also tested for a magnet, and the other methods have spin only where it found one. In a bond or a structure the slab's atoms are marked (s) and the layer's (l), and z is from the slab's highest atom under the layer alone. Atoms count as bonded within 1.22 times the sum of their covalent radii plus 0.1 Å, and hollows of different stacking aren't told apart. Wavenumbers are with the slab held still, so by the reduced mass the stretch of a bond to one of its atoms is too low, by up to about half where that atom is much the lighter. The layer is held still too, so the stretch of a heavy atom's bond to one of its light atoms can be several times too low. The layer's copies are spectators, and whatever the equation names is added to them. Every structure has that same count, which stay whole on the slab but are arranged anew, and its energy is taken against the layer alone, as its own search arranged it, which needn't be the lowest way. What is added can squeeze the spectators into the rest of a small cell, which can cost more than on a wide face at this coverage. Only a metal atom that is added, bare or in a complex, may bond to spectators, and not if one of its ligands is their like. Any other bond to one counts as another species, and so as another step. Whether such a layer would form, or last at a process's temperature, isn't tested here. Each reactant and product is at its lowest found, in a cell of its own with the whole layer. But NiCp(NO)* was sought by landing the free molecule, so a lower form may lie behind a barrier. A path may pass through such a form, and the values still count from the given one.", "the_layer_alone_in_rev-vdW-DF2": {"copies_by_their_bonds": {"C to 1 Si": 6}}, "search": "The learned potential PET-MAD began 18 scans and 40 guesses with the bonds half made, tried tops in 64 further arrangements of the spectators, and refined the lowest. DFT tried 2 of its lowest paths, and a lower one may exist. Moves between sites, of the spectators too, are taken to be faster than the step.", "known_errors": ["Against 15 barriers of small molecules on Ru, Rh, Ir and NiAl, derived from measurements (three are those of functionals that match molecular beams, one of them RPBE), the mean absolute error was 0.41 eV (46% of the mean size) in rev-vdW-DF2, 0.50 (55%) in r²SCAN+rVV10, 0.35 (39%) in optB88-vdW and 0.16 (18%) in RPBE. On average rev-vdW-DF2 put the 7 from the gas 0.56 eV (77%) too low, the 5 splittings on the surface 0.29 eV (31%) too low and the 3 recombinations 0.28 eV (22%) too high. In rev-vdW-DF2, 29 differences between them of over 0.2 eV (0.87 on average) were 58% off, and 86% had the right sign. So rev-vdW-DF2 missed our pass mark (0.2 eV and 25%, with differences under 50% off and 85% right in sign). RPBE met it. Trends between faces are barely tested. No measured case had a halogen, a precursor or a large ligand, or was on Mo or a silicide.", "In all 26 whole reactions that were checked against tabulated enthalpies (of metal halides, carbonyls and RuO₄), all four methods put the way from the gaseous precursor to the film too far uphill, by a mean 1.6 to 1.9 eV a molecule (47% to 57% of the mean size). Their spread doesn't show this error, and how it's shared among the steps is unknown.", "That check is of clean faces. Among spectators only two values were checked, water's binding among O on Ru and CO's barrier to burning among O on Rh (with 0.44 of a layer, against the measured 0.5), and the mean absolute error was 0.18 eV (20% of the mean size) in rev-vdW-DF2, 0.33 (37%) in r²SCAN+rVV10, 0.18 (21%) in optB88-vdW and 0.27 (30%) in RPBE. These are too few for a pass.", "A lower arrangement may exist. A fragment that is no step's reactant has seldom had such a start.", "Of 161 random states and tops on covered faces, a search twice as long from another seed found one lower by over 0.1 eV for 29 (18%), by 1.12 eV at most, and only a higher one for 25. It found one for 1 of the 2 that had none.", "In 14 random cases with no spin in the narrower cells, VASP's r²SCAN+rVV10 gave the saddles' heights over their two ends within 0.008 eV of this program's on average (1.0% of their mean size), and 0.04 eV at worst."], "outcome": "The top is a saddle that was converged on DFT's forces, with a negative curvature along its mode. DFT relaxations from its two sides gave the structures before and after it. Those could stop at 0.05 eV/Å, so either may be a shelf and no true minimum.", "top_above_the_reactants_eV": {"covered": {"rev-vdW-DF2": 0.38, "r²SCAN+rVV10": 0.27, "optB88-vdW": 0.34, "RPBE": 0.27, "range": "0.11 eV, 35% of their mean size (0.11 eV without RPBE)"}, "clean": {"rev-vdW-DF2": 0.27, "r²SCAN+rVV10": 0.36, "optB88-vdW": 0.28, "RPBE": 0.31}}, "top_above_the_free_molecule_eV": {"covered": {"rev-vdW-DF2": -0.45, "r²SCAN+rVV10": -0.91, "optB88-vdW": -0.59, "RPBE": 1.73, "range": "2.64 eV, 287% of their mean size (0.46 eV without RPBE)", "signs": "differ, but only by RPBE's"}, "clean": {"rev-vdW-DF2": -2.5, "r²SCAN+rVV10": -2.9, "optB88-vdW": -2.57, "RPBE": -1.02}}, "rise_of_the_top_from_the_clean_face_eV": {"rev-vdW-DF2": 2.05, "r²SCAN+rVV10": 2.0, "optB88-vdW": 1.98, "RPBE": 2.75, "range": "0.77 eV, 35% of their mean size (0.07 eV without RPBE)", "signs": "agree"}, "entrance": "PET-MAD pressed the molecule through the layer onto the slab and lifted it off in several ways, and DFT relaxed only the highest point of the lowest one or two, with the height of its centre held and springs that keep its bonds from stretching far, which can raise it. A point whose layer then moved by over 0.8 Å is passed over, so the easiest way in may be lower. It lay 5.3 Å from the slab, and at -0.24 eV against the free molecule in rev-vdW-DF2. So no clear barrier over the gas was seen, but the potential may hide one further in.", "rates": {"about": "By transition-state theory, at kT/h over the highest in free energy of the top and the two sides, with no tunnelling, diffusion or count of equivalent paths. Where two fragments meet, a constant is per site, and is to be multiplied by both coverages. The adsorbate's atoms vibrate harmonically on a rigid slab, with imaginary modes and those under 50 cm⁻¹ raised to that, which understates the entropy of what is loosely bound. They leave out the layer's own vibrations and the entropy of its arrangements. The products apart have no energy here, so no rise to them is counted.", "°C": [200, 300, 400], "forward": {"rev-vdW-DF2_zero_point_change_to_the_top_eV": -0.01, "rev-vdW-DF2_prefactor_over_the_top_at_300_°C_per_s": "2.8e+12", "log10_rate_constant_per_s": {"rev-vdW-DF2": [8.5, 9.2, 9.7], "r²SCAN+rVV10": [9.7, 10.2, 10.5], "optB88-vdW": [9.0, 9.6, 10.0], "RPBE": [9.7, 10.2, 10.5], "range": [1.2, 1.0, 0.8], "range_without_RPBE": [1.2, 1.0, 0.8]}}, "from_the_gas": {"about": "Of an ideal gas that is trapped at every collision, and then either leaves or takes this step, on 15 sites a nm². It assumes a free way to where the path begins, which may be a ready hole in the layer, so the real chance may be orders of magnitude lower.", "collisions_per_site_and_s_at_10_Pa": [6500.0, 5900.0, 5500.0], "log10_chance_per_collision_if_the_way_in_is_free": {"rev-vdW-DF2": [-1.3, -2.1, -2.5], "r²SCAN+rVV10": [0.0, 0.0, -0.1], "optB88-vdW": [-0.2, -0.9, -1.5], "RPBE": [-24.6, -21.3, -18.9], "range": [24.6, 21.3, 18.8], "range_without_RPBE": [1.3, 2.1, 2.4]}}}, "in_rev-vdW-DF2": {"apart": {"NiCp(NO)*": "Ni to 3 Si; N to 1 Ni and 2 Si; O to 1 Si"}, "along_the_path": {"before": {"eV_against_the_top_on_the_structures_mesh": -0.38, "parting_Ni1–N12_Å": 1.96, "bonded": "Ni to 3 Si; N to 1 Ni and 2 Si; O to 1 Si"}, "top": {"eV_against_the_top_on_the_structures_mesh": 0.0, "parting_Ni1–N12_Å": 2.77, "bonded": "Ni to 1 Ni and 2 Si; N to 1 Ni and 2 Si; O to 1 Si"}, "after": {"eV_against_the_top_on_the_structures_mesh": -0.18, "parting_Ni1–N12_Å": 3.63, "bonded": "Ni to 2 Ni and 1 Si; N to 1 Ni and 2 Si; O to 1 Si"}}, "at_the_top": {"bonds_to_the_slab_Å": {"Ni1–Si(s)": [2.21, 2.86], "Ni1–Ni(s)": [2.48], "N12–Si(s)": [1.82, 1.86], "N12–Ni(s)": [2.07], "O13–Si(s)": [1.75]}, "own_bonds_Å": {"Ni1–C2": 2.23, "Ni1–C4": 2.18, "C2–C4": 1.43, "Ni1–C6": 2.1, "C4–C6": 1.43, "Ni1–C8": 2.11, "C6–C8": 1.44, "Ni1–C10": 2.21, "C2–C10": 1.42, "C8–C10": 1.42, "N12–O13": 1.44}, "bader_charge_e": -2.24, "bader_charges_e": {"Ni1": 0.2, "C2": -0.1, "C4": -0.11, "C6": -0.11, "C8": -0.12, "C10": -0.09, "N12": -1.25, "O13": -0.93}, "work_function_eV": {"the_layer_alone": 4.12, "with_it": 4.28}, "moment_of_the_cell_μB": 0.6, "wavenumbers_cm-1": "41i 98 102 116 130 152 229 243 245 310 336 396 553 557 563 682 767 776 786 809 814 839 860 880 990 1009 1038 1050 1118 1247 1323 1326 1411 1415 3136 3148 3157 3164 3172", "to_the_nearest_spectators_Å": ["H5–H(l) 1.99", "H7–H(l) 2.06", "H3–H(l) 2.16"], "structure_Å": "Ni1 0.00 0.00 1.41; C2 -0.81 -0.78 3.33; H3 -1.71 -1.37 3.48; C4 -0.70 0.64 3.37; H5 -1.51 1.34 3.56; C6 0.66 0.99 3.14; H7 1.06 1.99 3.14; C8 1.40 -0.23 2.97; H9 2.47 -0.33 2.81; C10 0.49 -1.32 3.11; H11 0.74 -2.37 3.01; N12 0.93 -2.30 0.16; O13 1.23 -3.39 1.05; Si(s) -0.74 -2.02 -0.47; Ni(s) -1.45 0.14 -0.60; Si(s) 0.69 1.08 -0.40; Ni(s) 1.52 -3.02 -1.68; Si(s) 2.44 -1.36 -0.38; Si(s) 2.30 -4.47 0.18; H(l) -2.99 1.77 2.30; H(l) 2.91 2.15 2.26; H(l) -3.32 -0.33 2.47"}}, "notes": ["In RPBE the reactant lies above the free molecule at this structure, so barriers and rates from that state mean little there."], "doubts": ["Some of these results are doubtful; see the notes after them."], "notes_on_the_results": {"doubts": ["In rev-vdW-DF2 1 of 6 starts of NiCp(NO)* didn't stay as they were. The lowest of those became NiCpN* + O*, 1.25 eV below the given state, which may be short-lived."]}, "run_times": ["a search for a fragment's layers with the learned potential PET-MAD (154 atoms): 2,962 s on 16 vCPUs (AMD EPYC).", "anneals by molecular dynamics, and relaxations with a learned potential, and not DFT (114 atoms): 121 s on one shared H100.", "relaxations with a learned potential, and not DFT (114 atoms): 2 s on one shared H100.", "rev-vdW-DF2 relaxation of a slab in our DFT code, 5 runs (114 atoms): 107 to 351 s each on 16 vCPUs (AMD EPYC, Intel Xeon).", "rev-vdW-DF2 single point on a slab in our DFT code, with a search for lower electronic states, 2 runs (114 atoms): 39 to 334 s each on 16 vCPUs (AMD EPYC).", "a search for a fragment's poses with the learned potential PET-MAD (103 atoms): 1,452 s on 16 vCPUs (AMD EPYC).", "a search for a step's saddles with the learned potential PET-MAD, 2 runs (103 to 127 atoms): 982 to 1,708 s each on 16 vCPUs (AMD EPYC, Intel Xeon).", "a search for a fragment's poses among spectators with the learned potential PET-MAD (127 atoms): 1,455 s on 16 vCPUs (Intel Xeon).", "rev-vdW-DF2 search for a saddle and its ends in our DFT code, with the learned potential PET-MAD choosing the steps (127 atoms): 1,961 s on 16 vCPUs (Intel Xeon).", "r²SCAN+rVV10 single point on a slab in our DFT code, with a search for lower electronic states (114 atoms): 222 s on 16 vCPUs (AMD EPYC).", "optB88-vdW single point on a slab in our DFT code, with a search for lower electronic states (114 atoms): 71 s on 16 vCPUs (AMD EPYC).", "RPBE single point on a slab in our DFT code, with a search for lower electronic states (114 atoms): 58 s on 16 vCPUs (AMD EPYC).", "rev-vdW-DF2 single point on a slab in our DFT code, with a search for lower electronic states (127 atoms): 184 s on 32 vCPUs (AMD EPYC).", "r²SCAN+rVV10 single point on a slab in our DFT code, with a search for lower electronic states (127 atoms): 261 s on 32 vCPUs (Intel Xeon).", "optB88-vdW single point on a slab in our DFT code, with a search for lower electronic states (127 atoms): 206 s on 32 vCPUs (AMD EPYC).", "RPBE single point on a slab in our DFT code, with a search for lower electronic states (127 atoms): 111 s on 32 vCPUs (AMD EPYC).", "rev-vdW-DF2 force constants of an adsorbate by finite differences in our DFT code, 3 runs (127 atoms): 661 to 1,944 s each on 16 vCPUs (AMD EPYC, Intel Xeon)."]}